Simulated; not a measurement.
{"formula": "FeScTeO6", "space_group": "P4_2nm", "property": "altermagnetism and spin splitting", "method": {"name": "r²SCAN+U (U = 2.5 eV on Fe)", "program": "dft", "known_error": "Its classing of a given order agreed with a second analysis for all 137 antiferromagnets in our tests, so it is as sure as the calculated order and structure."}, "notes": ["These values belong to the calculated collinear order, which may well not be the real one, and another order would have others.", "In the calculated order, spins are opposed in half of the Fe–Fe pairs at 4.69 Å and in half at 5.70 Å. The real crystal's pattern can be another.", "The values leave out spin–orbit coupling.", "The remaining notes are on the crystal's structure and ground state.", "In our tests on oxides, the gap in r²SCAN with a U missed measured ones by 0.5 eV on average, and was about as often too wide as too narrow.", "r²SCAN+U can choose the wrong magnetic order, or give one to a crystal that really has none."], "structure": {"cell": {"a": 4.687, "c": 9.28}, "sites": [["Fe", "2a", 0, 0, 0], ["Sc", "2a", 0, 0, 0.3291], ["Te", "2a", 0, 0, 0.6646], ["O", "4c", 0.186, 0.186, 0.8241], ["O", "4c", 0.1942, 0.1942, 0.5103], ["O", "4c", 0.2079, 0.2079, 0.1609]], "relaxed_in": "r²SCAN+U (U = 2.5 eV on Fe)", "starting_structure": "a calculated one from the Alexandria database"}, "values": {"is_altermagnet": false, "largest_spin_moment_within_a_sphere_μB": 4.05, "best_other_order_less_best_altermagnet_meV_per_magnetic_atom": -8.5}, "ground_state": {"method": "r²SCAN+U", "program": "dft", "energy_above_hull_meV_per_atom": 18, "magnetic_order": "antiferromagnetic"}, "notes_on_the_results": {"notes": ["It isn't an altermagnet, since a translation takes one spin's atoms to the other's, which makes the two spins' bands the same at every k-point. Of the orders that were searched, the best altermagnet lies 8.5 meV per Fe higher."]}}